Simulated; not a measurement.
{"formula": "CoSnF6", "space_group": "R-3", "property": "magnetic ground state among collinear orders", "method": {"name": "r²SCAN+U (U = 2.3 eV on Co)", "program": "dft", "known_error": "On oxides and halides with a U in our tests, it told rightly whether a magnet has a net moment or is an antiferromagnet in 158 of 184, missed measured ordered moments by 0.3 μB on average, and gave an order to 10 of 11 that really have none."}, "notes": ["The moments are spins alone, and a site's is that within a sphere whose radius is about 0.4 of its atom's shortest bond.", "The values with spin–orbit coupling rest on a further run, with no atom moved and the spins started along c. All the others leave it out.", "In our tests on five chlorides and bromides, the gap in r²SCAN with a U was up to 1.5 eV too narrow. We have tested no fluoride, whose gap may be several eV too narrow."], "caution": "Some of these results are doubtful; see the notes after them.", "structure": {"cell": {"a": 5.176, "c": 13.853}, "sites": [["Co", "3a", 0, 0, 0], ["Sn", "3b", 0, 0, 0.5], ["F", "18f", 0.0066, 0.373, 0.2489]], "relaxed_in": "r²SCAN+U (U = 2.3 eV on Co)", "starting_structure": "a calculated one from the Materials Project"}, "values": {"magnetic_order": "antiferromagnetic", "kind_of_order_is_decided_in_this_method": true, "net_moment_μB_per_formula_unit": 0.0, "site_moments_μB": {"Co": [2.66, -2.66]}, "with_spin_orbit": {"sizes_of_spin_moments_μB": {"Co": 2.66}}, "without_it_on_the_same_k_points": {"sizes_of_spin_moments_μB": {"Co": 2.66}}, "list_of_orders": [{"order": "the ground state's order (spins opposed in none of the Co–Co pairs at 5.18 Å and all at 5.50 Å)", "energy_meV_per_magnetic_atom": -1.2}, {"order": "spins opposed in 2/3 of the Co–Co pairs at 5.18 Å and 2/3 at 5.50 Å", "energy_meV_per_magnetic_atom": -1.1}, {"order": "spins opposed in 2/3 of the Co–Co pairs at 5.18 Å and 1/3 at 5.50 Å", "energy_meV_per_magnetic_atom": -0.7}, {"order": "parallel spins", "energy_meV_per_magnetic_atom": 0}]}, "ground_state": {"method": "r²SCAN+U", "program": "dft", "energy_above_hull_meV_per_atom": 0}, "notes_on_the_results": {"notes": ["By their coarse meshes of k-points, the list's energies can be several meV off.", "Spins are parallel out to 5.18 Å, and opposed in all of the Co–Co pairs at 5.50 Å and in all at 7.55 Å. The spins form alternating (001) layers, 4.6 Å apart.", "This is the lowest state found from five collinear starts. The list's distances and energies, per Co, are from rougher runs with fewer k-points, on the structure relaxed from parallel spins. With the full k-points, and relaxed only where that promised a gain, this state lies 1.2 meV per Co below parallel spins. The list leaves out the state without moments, which lies at +2909.", "The electrons with a U may settle in several states, and this is the lowest that a search found in this cell."]}}